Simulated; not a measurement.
{"film": "Ni", "face": "Ni(111)", "precursor": "NiCp(NO)", "co_reactants": ["CH3CH(CH3)OH"], "abbreviations": {"CpH": "cyclopentadiene, C5H6", "Cp": "cyclopentadienyl, C5H5"}, "about": "A calculated cycle of thermal atomic layer deposition (ALD), in growth on one face of the film itself, so it says nothing of nucleation on another material. Its values are calculated, and use a measurement only where they say so. The precursor and the process may never have been tried, and volatility wasn't calculated. * marks an adsorbed species, (g) a gas and (s) a solid. Formulas show which atoms are joined, and no multiple bonds.", "caveat": "In rev-vdW-DF2's tests of this slab with Cl, CO and an adatom, a finer k-mesh than the energies' moved an energy of adsorption by up to 0.01 eV (0.8%), a wider cell (where the site was the same) by 0.007 eV (0.4%), and more held layers by 0.01 eV (0.6%), where the percentages are of those energies' mean size. r²SCAN+rVV10 makes the clean slab a stronger magnet than rev-vdW-DF2 does (0.81 μB an atom against 0.65), and can stand apart on it: counted from CH₄ and H₂, it puts a C atom 0.48 eV higher, against at most 0.13 on the pure metals without spin.", "series": ["Thermal ALD on Ni(111) with CH3CH(CH3)OH, in which the metal's precursor changes", "Thermal ALD on Ni(111) from NiCp(NO), in which the co-reactant changes", "Thermal ALD from NiCp(NO) and CH3CH(CH3)OH, in which the film or its face changes"], "conditions": "NiCp(NO) at 10 Pa for 2 s, then CH3CH(CH3)OH at 100 Pa for 10 s, each followed by 5 s in vacuum.", "method": {"slab": "The slab was cut from the crystal at rev-vdW-DF2's lattice (a = 3.497 Å), and is 6.1 Å thick, with its lowest 50% of atoms held. It's a magnet in rev-vdW-DF2, with up to 0.7 μB on an atom, and the learned potentials that proposed its structures take no spin.", "dft": "Plane-wave PAW DFT in our DFT code. Each adsorbed fragment and each step was calculated alone on a slab about 11 to 14 Å wide. Learned potentials proposed poses and paths, and rev-vdW-DF2 gave the structures and the adsorbates' harmonic vibrations. r²SCAN+rVV10, optB88-vdW and RPBE are single points on those. optB88-vdW is close kin to rev-vdW-DF2, so their agreement shows little. RPBE has no dispersion, and can leave a molecule unbound on those structures, which acts as a false barrier to its landing, so its kinetics means little for bulky precursors.", "network": "The steps were listed by rule: the loss of each ligand, the scissions of small fragments, chosen transfers of H and of ligands, and the ways to volatile products. A step outside that list may be faster. A metal complex or silane that any of our cycles doses is taken only in the pose in which it lands, even where a step makes it on the face. Some have a form that is lower by 0.2 to about 2 eV, so such a step can be far too slow. A larger ligand breaks down only by the one or two routes that a rough search with the learned potential PET-MAD found easiest, and takes H in one order. That choice matters: for one Ru precursor, adding other cycles' carbon fragments cut the growth 7 to 600 times, and the precursor's own deposition thousands of times.", "rates": "Harmonic transition-state theory, on the adsorbates' own modes less a saddle's lowest, with those under 50 cm⁻¹ raised to that, and ideal gases with their full entropy. There's no tunnelling, and equivalent paths count once. Diffusion and a molecule's landing in its adsorbed state are assumed to have no barrier. An atom joins or leaves a solid, with no barrier, as a bare adatom. On a flat face a lone one usually lies well above the solid, so the last ligand may leave more easily at a real step or island. A metal atom can also do so with one of the face's O, as at a kink, and in a further run with one halogen. Either can give etching, which may or may not be real. Where DFT's layers of a compound film's own elements, or of Al or Zn, gather into islands, atoms also pass straight between those and the solids, which can speed etching as well as growth, though a step's values are a lone adatom's. Other atoms first have to leave theirs.", "simulation": "Our own mean-field rate equations, with 15 sites a nm² and nothing fitted to measurements, ran from the clean face for up to 100 cycles. Residues can go on building up for thousands, so even a growth that isn't marked as still changing may later fall, or stop. By-products never return, one with a metal, Si or B but no C or H leaves no faster than its vapour pressure in that functional allows (where it isn't also a reactant, and the calculated solids and 100 Pa of O2 can make it up; RPBE's is often many powers of ten above the others', and can give false etching), and the face keeps its structure. In a cycle, residues stay on top and block the face, and a solid that their chemical potentials favour is only noted. The precursor was also run by itself, on the steps that all its cycles on this face share, and once more with its metal's carbides, nitrides, oxides and phosphides free to grow and one atomic layer of the film within reach. Any carbon of its own can also become graphite, with no barrier, in a third such run, and in no other. In those three its own O, and its N except on a nitride, are crowded as its other fragments are. No other solid has a surface of its own, so the model can miss the growth of an oxide that ends a real window. The cycles ended sooner only where they repeated exactly, or were very slow to integrate. Any others are marked as still changing if their deposit varied by over 5% plus 0.005 atoms a nm² in the last 30, unless they swing. A swing's mean can depend on the time steps. Bare foreign adatoms that are under 1e-20 a site name no solid, unless the face also holds islands of them, or bare carbon chains.", "crowding": "A fragment's binding weakens as in DFT's layers of it, or of one with the same two or more atoms other than H, and steeply beyond the densest, which a small cell can make too sharp for a large ligand. Any other, and NH3, is raised by the layer's spreading pressure times its van der Waals footprint, and if it's volatile by at most its binding. Any attraction in DFT's layers is left out, unless single atoms gather into islands. A gas with a calculated vapour pressure counts as volatile above 1e-4 Pa, a sharp switch that can itself start or stop the growth. Only this cycle's own layers lend their curves, so another cycle on this face may crowd the same fragment differently. A molecule that may lie on top of the layer takes almost no room, so one that evaporates slowly can pile up past a layer. A metal complex's saddle is raised as its reactants are, and any other by the mean of its two sides. There are no hydrogen bonds between unlike species, so NH3 and H2O are hindered too much. In 5678 of our rev-vdW-DF2 calculations of a fragment or a saddle in a layer of another, made after this rule was chosen, the mean rise was 0.52 eV, and 0.80 eV by this rule, whose mean error was 0.50 eV (77% of the rises' mean size). 40% of those layers were of O, CO, Cl or F, and 75% on pure metals. A full layer can jam, since a step's products need their whole size in it, which can give a false lack of growth. Growth can be very sensitive to those sizes: making one residue 7% smaller cut one cycle's a hundredfold, and giving fragments that differ only in H their own sizes, in place of one, moved some onsets by over 200 K, in several functionals alike. The model also assumes that H crowds only H, that bare metal atoms crowd only each other, that a co-reactant's own O, N, halogen, Si, B, Al or Zn species crowd only each other (but for O beside a halide or oxide precursor), and that all the rest crowd each other. In DFT's layers those groups do crowd each other. The assumption stands in for a real layer's defects and for reactions on top of it, so the groups' amounts can add up to more than a real face holds. One further run has a single group. Where a layer was calculated in two cells, and its lone fragment binds more strongly in the wider one than in the narrower, that gain is left out, as is any smaller repulsion."}, "checks_against_measurements": ["This model missed our pass mark against published processes (70% of each outcome right, and temperatures within 50 K, better than guessing their median and 75% in order). So did an earlier version, whose cases guided its changes. It ran at its own doses, on flat faces, and is fitted to no case, but wasn't built blind to any. Growth counted, self-limited or not, at any temperature that the paper tried, unless one foreign solid stayed favoured. The figures are rev-vdW-DF2's. Its new cases are too few for a pass. Of 6 processes that grew the metal, it grew it in 3, but all of those are just old cases with one more dose. In 6 that grew an oxide or a nitride, it grew no metal, but nothing else either. For 7 precursors, its temperatures of decomposition were a mean 219 K from the published ones (42% of the absolute temperature; +162 K with its sign), or 120 K (23%; +40 K) if their carbon can become graphite, against 85 K for guessing their median. Many of the published ones are only upper bounds, and one is disputed. On the old cases, which are no test of the changes, it grew the metal in 19 of the 24 that did (RPBE in 4, and rev-vdW-DF2 in 2 if every adsorbate crowds every other), and wrongly in 3 of the 11 that didn't. It was off by 78 K (16%; +58 K) in 18 lowest reported temperatures of growth, against 47 K for guessing, and by 267 K (50%; +255 K) in 8 of decomposition, or 126 K (24%; +37 K) with graphite, against 86 K. Temperatures outside 50 to 650 °C count as those ends, and without graphite 9 of the 15 precursors didn't decompose below 650 °C. Most of the processes that grew the metal burn the ligands of Ru, Rh or Ir, and none confirms the model's growth from a chloride, or of a silicide or an aluminide.", "The model also missed our pass mark on published processes for Co, Cu, Ni, Pt, W and four nitrides, with no silicide or aluminide among them. They were listed beforehand, but the model was then changed after runs on closely related cycles, and a few weren't calculated. In rev-vdW-DF2 it grew the metal in 13 of 15 that did (7 if every adsorbate crowds every other, and 4 in RPBE), though two of those were only a Cu precursor's own decomposition. The count stayed at 13 until more of nitrogen's steps were added, which made it 14, but that came after these results had been seen, so the gain is no test. It grew the metal in just 2 of 12 more that had been set aside as poorer tests. It grew a conducting nitride in 2 of 10 that did, and only from 450 °C. Of 28 that gave an oxide, another nitride or nothing, it wrongly grew the conductor in 11 (4 with that crowding), and nothing in 14. With O₂ or O₃ as the only co-reactant, all 12 processes of Co, Cu, Ni and W really gave oxides, but it gave the metal in 7. It was off by a mean 122 K (23% of the absolute temperature; +89 K with its sign) in 11 lowest reported temperatures of growth, most of all on the nitrides, against 79 K for guessing their median. In 11 temperatures of decomposition, many only bounds and none on Cu or Ni, it was off by 264 K (51%; +264 K), or 135 K (26%; +84 K) with graphite, against 66 K. Those figures count as 650 °C the 2 that didn't grow below that, and the 7 that didn't decompose (1 with graphite).", "Against the tabulated enthalpies of 26 whole reactions of 12 precursors (halides, carbonyls and RuO₄), for each molecule of precursor, the mean absolute error was 1.57 eV (47% of the mean size) in rev-vdW-DF2, 1.59 (47%) in r²SCAN+rVV10, 1.94 (57%) in optB88-vdW and 1.76 (52%) in RPBE. Every one was too far uphill in every method, so the methods' spread doesn't show this error. VASP repeated three of them in all but RPBE, and was a further 0.05 to 0.36 eV uphill (2% to 13% of the error). In rev-vdW-DF2, 93 differences between them of over 0.3 eV (5.1 on average) were 15% off, and 95% had the right sign. So rev-vdW-DF2 missed our pass mark (0.5 eV and 15%). For 3 that burn two precursors' ligands, the mean absolute error was 5.53 eV (8.9% of the mean size) in rev-vdW-DF2, 4.46 (7.1%) in r²SCAN+rVV10, 5.67 (9.1%) in optB88-vdW and 4.88 (7.8%) in RPBE. So rev-vdW-DF2 missed our pass mark (the same).", "Against 15 barriers of small molecules on Ru, Rh, Ir and NiAl, derived from measurements (three are those of functionals that match molecular beams, one of them RPBE), the mean absolute error was 0.41 eV (46% of the mean size) in rev-vdW-DF2, 0.50 (55%) in r²SCAN+rVV10, 0.35 (39%) in optB88-vdW and 0.16 (18%) in RPBE. On average rev-vdW-DF2 put the 7 from the gas 0.56 eV (77%) too low, the 5 splittings on the surface 0.29 eV (31%) too low and the 3 recombinations 0.28 eV (22%) too high. In rev-vdW-DF2, 29 differences between them of over 0.2 eV (0.87 on average) were 58% off, and 86% had the right sign. So rev-vdW-DF2 missed our pass mark (0.2 eV and 25%, with differences under 50% off and 85% right in sign). RPBE met it. Trends between faces are barely tested. No measured case had a halogen, a precursor or a large ligand, or was on Mo or a silicide.", "Against 9 binding energies of H, O and small molecules on Ru, Rh and Ir, derived from measurements, the mean absolute error was 0.33 eV (29% of the mean size) in rev-vdW-DF2, 0.49 (43%) in r²SCAN+rVV10, 0.33 (29%) in optB88-vdW and 0.29 (25%) in RPBE. In rev-vdW-DF2, all of them were too strong. RPBE's error is mostly that of NH₃ and two alkanes, which it binds too weakly or not at all. In rev-vdW-DF2, 7 differences between them of over 0.2 eV (0.61 on average) were 25% off, and 100% had the right sign. So rev-vdW-DF2 missed our pass mark (0.2 eV and 25%, with differences under 50% off and 85% right in sign). Trends between faces are barely tested. No measured case had a halogen, a precursor or a large ligand, or was on Mo or a compound."], "this_network": {"fragments": 88, "steps": {"with a saddle": 118, "with an estimated top": 2}, "layers": 18}, "how_steps_are_given": "Each functional's list is the reaction energy and the barrier (electronic, in eV), and log10 of the rate constant per second at 200, 300 and 400 °C. All are for the bare face, and count from reactants that lie apart, so crowding changes them. A rate is the constant times each reactant's coverage, and a landing's is for one site at its dose's pressure. The bonds and the prefactor are rev-vdW-DF2's, and the prefactor goes with the electronic barrier at 300 °C. The lists of fastest steps rank only scissions, chosen transfers and desorption, and not additions or most other reverse steps, which may be faster.", "cycle": {"simulation": "rev-vdW-DF2's at 525 °C", "outcome": "self-limited growth, with solid C favoured; the precursor by itself deposits more if its residues can form Ni3C (which is unstable to its elements at 300 °C, and so stands for an impure film)", "its last cycle's balance for each Ni atom, to two figures, without traces but with side reactions, which an endless supply of gas can make huge": "NiCp(NO)(g) → Ni(s) + 2.3 C2H2(g) + 0.24 HCN(g) + 0.24 CO(g) + 0.12 H2(g) + 0.76 NO(g)", "route": "One closed route along that cycle's net flows, for one unit of Ni. Others run beside it, so its net reaction needn't be the balance. On balance this route takes up no CH3CH(CH3)OH.", "net": {"reaction": "NiCp(NO)(g) → Ni(s) + 5/2 C2H2(g) + NO(g)", "electronic energy, and free energy at 200, 300 and 400 °C with each gas at 1 bar, in eV": {"rev-vdW-DF2": [6.28, 4.02, 3.6, 3.18], "r²SCAN+rVV10": [6.34, 4.08, 3.66, 3.24], "optB88-vdW": [6.05, 3.78, 3.36, 2.94], "RPBE": [5.84, 3.57, 3.16, 2.74]}, "agreement": "The functionals agree on the sign at 300 °C, where they differ by up to 0.50 eV, or 15% of its mean size.", "by_other_methods": {"about": "Enthalpy at 298 K, partly from measurement. The gases and the solid's free atoms are in each method, in Gaussians, with rev-vdW-DF2's vibrations. The atoms condense by their elements' measured enthalpies of sublimation (CRC Handbook, 2000), and a compound forms from its elements in rev-vdW-DF2. It has no spin–orbit coupling, whose lowering of a heavy atom would put deposition further downhill. No rate or simulation uses it. Against the tabulated enthalpies of 12 reductions of gaseous halides and oxides by H₂, the mean absolute error was 0.46 eV (20% of the mean size) in ωB97M-V, 0.55 (23%) in ωB97M(2) and 0.35 (15%) in CCSD(T). So ωB97M-V missed our pass mark (0.5 eV and 15%). On the 26 reactions by which the slabs' methods were checked, the mean absolute error was 0.72 eV (21% of the mean size) in ωB97M-V, 0.85 (25%) in ωB97M(2) and 0.32 (9.4%) in CCSD(T). On the 3 that burn ligands, the mean absolute error was 1.68 eV (2.7% of the mean size) in ωB97M-V, 1.68 (2.7%) in ωB97M(2) and 0.32 (2.1%) in CCSD(T) (on the 1 that gave a value). No scored case had Rh or Ir. The double hybrid ωB97M(2) can break down on Ni and Co complexes: it gives 4.0 eV for Ni(CO)4 → Ni + 4 CO, over twice CCSD(T)'s 1.9. No scored case had Co.", "enthalpy_at_25_°C_eV": {"CCSD(T)": 5.38, "ωB97M-V": 4.19, "ωB97M(2)": 5.94}}}, "doses": [{"dose": "NiCp(NO)", "sum": "NiCp(NO)(g) → Ni(s) + 5/2 C2H2(g) + NO(g)", "steps": [{"step": "NiCp(NO)(g) → NiCp(NO)*", "rev-vdW-DF2": [-2.17, 0.0, 3.8, 3.8, 3.7], "r²SCAN+rVV10": [-2.57, 0.0, 3.8, 3.8, 3.7], "optB88-vdW": [-2.23, 0.0, 3.8, 3.8, 3.7], "RPBE": [-0.56, 0.0, 3.8, 3.8, 3.6]}, {"step": "NiCp(NO)* → Ni(Cp)* + NO*", "rev-vdW-DF2": [-0.26, 0.44, 8.9, 9.7, 10.3], "r²SCAN+rVV10": [-0.06, 0.52, 8.1, 9.1, 9.7], "optB88-vdW": [-0.25, 0.44, 8.9, 9.7, 10.3], "RPBE": [-0.53, 0.38, 9.6, 10.3, 10.8], "bonds_at_the_saddle": "Ni–N 2.29 Å", "log10_prefactor": 13.6}, {"step": "Ni(Cp)* → Ni(cyclo[CCHCHCHCH])* + H*", "rev-vdW-DF2": [0.02, 0.58, 7.8, 8.6, 9.1], "r²SCAN+rVV10": [0.0, 0.69, 6.6, 7.6, 8.3], "optB88-vdW": [0.17, 0.74, 6.1, 7.2, 8.0], "RPBE": [0.82, 1.38, -0.7, 1.6, 3.2], "bonds_at_the_saddle": "C–H 1.77 Å", "log10_prefactor": 13.7}, {"step": "Ni(cyclo[CCHCHCHCH])* → Ni* + cyclo[CCHCHCHCH]*", "rev-vdW-DF2": [0.79, 0.81, 4.2, 5.7, 6.7], "r²SCAN+rVV10": [0.86, 0.86, 4.3, 5.7, 6.8], "optB88-vdW": [0.77, 0.79, 4.4, 5.9, 6.9], "RPBE": [0.7, 0.78, 4.5, 6.0, 7.0], "bonds_at_the_saddle": "Ni–C 3.09 Å", "log10_prefactor": 12.8}, {"step": "cyclo[CCHCHCHCH]* → CHCHCHCHC*", "rev-vdW-DF2": [-0.25, 0.58, 7.0, 8.0, 8.7], "r²SCAN+rVV10": [-0.37, 0.61, 6.7, 7.7, 8.5], "optB88-vdW": [-0.23, 0.65, 6.2, 7.4, 8.2], "RPBE": [-0.17, 0.7, 5.7, 6.9, 7.8], "bonds_at_the_saddle": "C–C 1.92 Å", "log10_prefactor": 13.1}, {"step": "CHCHCHCHC* → CHCCHCHC* + H*", "rev-vdW-DF2": [-0.28, 0.75, 6.7, 7.9, 8.8], "r²SCAN+rVV10": [-0.09, 0.98, 4.2, 5.9, 7.0], "optB88-vdW": [-0.24, 0.76, 6.6, 7.8, 8.6], "RPBE": [-0.29, 0.72, 7.0, 8.2, 9.0], "bonds_at_the_saddle": "C–H 1.52 Å", "log10_prefactor": 14.5}, {"step": "CHCCHCHC* → CCHCHC* + CH*", "rev-vdW-DF2": [0.39, 1.11, 1.4, 3.4, 4.8], "r²SCAN+rVV10": [0.41, 1.06, 1.9, 3.8, 5.2], "optB88-vdW": [0.43, 1.18, 0.7, 2.8, 4.3], "RPBE": [0.55, 1.32, -0.8, 1.6, 3.3], "bonds_at_the_saddle": "C–C 1.93 Å", "log10_prefactor": 13.2}, {"step": "CCHCHC* → 2 CHC*", "rev-vdW-DF2": [0.29, 1.38, -0.5, 2.0, 3.8], "r²SCAN+rVV10": [0.21, 1.32, 0.2, 2.5, 4.2], "optB88-vdW": [0.34, 1.45, -1.2, 1.4, 3.3], "RPBE": [0.37, 1.49, -1.6, 1.1, 3.0], "bonds_at_the_saddle": "C–C 1.98 Å", "log10_prefactor": 14.2}, {"step": "NO* → NO(g)", "rev-vdW-DF2": [2.66, 2.66, -10.9, -6.1, -2.8], "r²SCAN+rVV10": [2.56, 2.56, -9.8, -5.2, -2.0], "optB88-vdW": [2.6, 2.6, -10.2, -5.5, -2.3], "RPBE": [1.96, 1.96, -3.5, 0.0, 2.5], "log10_prefactor": 17.3}, {"step": "CH* → C* + H*", "times": "1/2", "rev-vdW-DF2": [0.43, 1.3, 0.7, 3.0, 4.5], "r²SCAN+rVV10": [0.42, 1.27, 1.0, 3.2, 4.7], "optB88-vdW": [0.48, 1.36, 0.1, 2.5, 4.1], "RPBE": [0.58, 1.43, -0.7, 1.8, 3.5], "bonds_at_the_saddle": "C–H 1.73 Å", "log10_prefactor": 14.4}, {"step": "CH* + C* → CHC*", "times": "1/2", "rev-vdW-DF2": [-0.44, 0.86, 4.0, 5.6, 6.8], "r²SCAN+rVV10": [-0.66, 0.85, 4.2, 5.8, 6.9], "optB88-vdW": [-0.42, 0.89, 3.8, 5.4, 6.6], "RPBE": [-0.5, 0.84, 4.2, 5.8, 6.9], "bonds_at_the_saddle": "C–C 1.96 Å", "log10_prefactor": 13.2}, {"step": "CHC* + H* → C2H2*", "times": "5/2", "rev-vdW-DF2": [-0.31, 0.82, 5.1, 6.6, 7.7], "r²SCAN+rVV10": [-0.29, 0.84, 4.9, 6.5, 7.6], "optB88-vdW": [-0.34, 0.83, 4.9, 6.5, 7.6], "RPBE": [-0.39, 0.85, 4.8, 6.3, 7.5], "bonds_at_the_saddle": "C–H 1.77 Å", "log10_prefactor": 13.8}, {"step": "C2H2* → C2H2(g)", "times": "5/2", "rev-vdW-DF2": [2.83, 2.83, -12.8, -7.6, -4.0], "r²SCAN+rVV10": [2.99, 2.99, -14.6, -9.1, -5.3], "optB88-vdW": [2.65, 2.65, -10.9, -6.1, -2.7], "RPBE": [1.99, 1.99, -3.9, -0.3, 2.2], "log10_prefactor": 17.2}, {"step": "Ni* → Ni(s)", "reaction_energy_eV": {"rev-vdW-DF2": -1.17, "r²SCAN+rVV10": -1.26, "optB88-vdW": -1.11, "RPBE": -1.05}}]}]}, "competing_reactions": {"fastest_steps_of_each_reactant_and_ligand": {"NiCp(NO)*": [{"step": "NiCp(NO)* → Ni(Cp)* + NO*", "values": "as above"}, {"step": "NiCp(NO)* → Ni(NO)* + (Cp)*", "note": "Its top isn't a converged saddle, but is held where a learned potential's was.", "rev-vdW-DF2": [-0.12, 6.8, 7.7, 8.4], "r²SCAN+rVV10": [-0.04, 0.76, 5.0, 6.3, 7.1], "optB88-vdW": [-0.01, 0.73, 5.3, 6.5, 7.3], "RPBE": [0.45, 1.37, -1.5, 0.9, 2.6], "log10_prefactor": 12.9}, {"step": "NiCp(NO)* → Ni(cyclo[CCHCHCHCH])(NO)* + H*", "rev-vdW-DF2": [-0.58, 0.76, 6.3, 7.5, 8.3], "r²SCAN+rVV10": [-0.47, 0.86, 5.3, 6.6, 7.6], "optB88-vdW": [-0.4, 0.89, 5.0, 6.4, 7.4], "RPBE": [0.21, 1.11, 2.7, 4.4, 5.7], "bonds_at_the_saddle": "C–H 1.61 Å", "log10_prefactor": 14.2}, {"step": "NiCp(NO)* → NiCp(NO)(g)", "rev-vdW-DF2": [2.17, 2.17, -5.4, -1.5, 1.2], "r²SCAN+rVV10": [2.57, 2.57, -9.6, -5.0, -1.7], "optB88-vdW": [2.23, 2.23, -6.1, -2.0, 0.8], "RPBE": [0.56, 0.56, 11.8, 12.7, 13.1], "log10_prefactor": 17.6}], "CH3CH(CH3)OH*": [{"step": "CH3CH(CH3)OH* → CH3CH(CH3)OH(g)", "rev-vdW-DF2": [0.72, 0.72, 9.5, 10.7, 11.5], "r²SCAN+rVV10": [0.9, 0.9, 7.6, 9.1, 10.1], "optB88-vdW": [0.81, 0.81, 8.6, 9.9, 10.8], "RPBE": [-0.09, 0.0, 13.0, 13.1, 13.1], "log10_prefactor": 17.0}, {"step": "CH3CH(CH3)OH* → CH3CH(CH3)O* + H*", "rev-vdW-DF2": [-0.68, 0.85, 5.9, 7.2, 8.1], "r²SCAN+rVV10": [-0.93, 0.76, 6.9, 8.0, 8.8], "optB88-vdW": [-0.66, 0.89, 5.5, 6.8, 7.8], "RPBE": [-0.32, 1.07, 3.6, 5.3, 6.5], "bonds_at_the_saddle": "O–H 1.26 Å", "log10_prefactor": 14.7}, {"step": "CH3CH(CH3)OH* → CH3C(CH3)OH* + H*", "rev-vdW-DF2": [0.13, 0.91, 5.2, 6.6, 7.6], "r²SCAN+rVV10": [0.15, 1.09, 3.4, 5.1, 6.3], "optB88-vdW": [0.2, 0.99, 4.4, 5.9, 7.0], "RPBE": [1.13, 2.9, 4.7, 6.0], "bonds_at_the_saddle": "C–H 1.73 Å", "log10_prefactor": 14.6}], "(Cp)*": [{"step": "(Cp)* → CHCHCHCHCH*", "rev-vdW-DF2": [0.52, 0.9, 3.6, 5.2, 6.3], "r²SCAN+rVV10": [0.49, 0.91, 3.6, 5.1, 6.3], "optB88-vdW": [0.61, 0.97, 2.9, 4.6, 5.8], "RPBE": [0.7, 1.02, 2.4, 4.2, 5.4], "bonds_at_the_saddle": "C–C 2.04 Å", "log10_prefactor": 13.2}, {"step": "(Cp)* → cyclo[CCHCHCHCH]* + H*", "rev-vdW-DF2": [0.67, 1.19, 2.2, 4.2, 5.6], "r²SCAN+rVV10": [0.68, 1.25, 1.6, 3.7, 5.1], "optB88-vdW": [0.72, 1.24, 1.6, 3.7, 5.2], "RPBE": [0.74, 1.28, 1.2, 3.4, 4.9], "bonds_at_the_saddle": "C–H 1.89 Å", "log10_prefactor": 14.7}], "NO*": [{"step": "NO* → N* + O*", "rev-vdW-DF2": [-1.03, 1.33, -0.9, 1.5, 3.2], "r²SCAN+rVV10": [-1.31, 1.22, 0.2, 2.4, 4.0], "optB88-vdW": [-1.06, 1.3, -0.6, 1.7, 3.4], "RPBE": [-0.76, 1.55, -3.2, -0.5, 1.5], "bonds_at_the_saddle": "N–O 1.67 Å", "log10_prefactor": 13.1}, {"step": "NO* → NO(g)", "values": "as above"}]}, "the_precursor_alone": {"about": "One dose and purge of the precursor on the clean face at 400 °C, in rev-vdW-DF2's simulation.", "gases_given_off_less_taken_up_per_nm2": {"H2(g)": 4.8, "NiCp(NO)(g)": -3.5, "NO(g)": 3.5, "C2H2(g)": 0.11, "CO(g)": 0.035, "N2(g)": 0.014, "CpH(g)": 0.0079}, "left_on_each_nm2": {"CCHCHC*": 1.8, "CCHCCHC*": 0.94, "CCHC*": 0.83, "CHCCHC*": 0.72}, "one_of_its_routes": "NiCp(NO)(g) → Ni(s) + CCHCCHC* + 3/2 H2(g) + NO(g)", "steps": [{"step": "NiCp(NO)(g) → NiCp(NO)*", "values": "as above"}, {"step": "NiCp(NO)* → Ni(Cp)* + NO*", "values": "as above"}, {"step": "Ni(Cp)* → Ni* + (Cp)*", "rev-vdW-DF2": [0.13, 0.41, 8.2, 8.8, 9.2], "r²SCAN+rVV10": [0.18, 0.49, 7.2, 8.0, 8.6], "optB88-vdW": [0.22, 0.5, 7.1, 7.9, 8.5], "RPBE": [0.79, 1.14, 0.3, 2.3, 3.7], "bonds_at_the_saddle": "Ni–C 2.63 Å", "log10_prefactor": 12.3}, {"step": "(Cp)* → CHCHCHCHCH*", "values": "as above"}, {"step": "CHCHCHCHCH* → CHCHCCHCH* + H*", "rev-vdW-DF2": [-0.2, 0.35, 10.6, 11.0, 11.4], "r²SCAN+rVV10": [-0.29, 0.24, 11.8, 12.1, 12.2], "optB88-vdW": [-0.19, 0.39, 10.2, 10.7, 11.1], "RPBE": [-0.16, 0.39, 10.1, 10.7, 11.1], "bonds_at_the_saddle": "C–H 1.65 Å", "log10_prefactor": 14.1}, {"step": "CHCHCCHCH* → CHCHCCHC* + H*", "rev-vdW-DF2": [0.1, 0.72, 6.6, 7.8, 8.6], "r²SCAN+rVV10": [0.14, 0.75, 6.3, 7.5, 8.4], "optB88-vdW": [0.15, 0.77, 6.0, 7.3, 8.2], "RPBE": [0.17, 0.8, 5.7, 7.0, 7.9], "bonds_at_the_saddle": "C–H 1.79 Å", "log10_prefactor": 14.1}, {"step": "CHCHCCHC* → CCHCCHC* + H*", "rev-vdW-DF2": [0.12, 0.75, 6.4, 7.6, 8.4], "r²SCAN+rVV10": [0.19, 0.8, 5.8, 7.1, 8.0], "optB88-vdW": [0.17, 0.81, 5.8, 7.1, 8.0], "RPBE": [0.2, 0.84, 5.4, 6.8, 7.8], "bonds_at_the_saddle": "C–H 1.80 Å", "log10_prefactor": 14.2}, {"step": "NO* → NO(g)", "values": "as above"}, {"step": "2 H* → H2*, with no saddle by assumption", "times": "3/2", "note": "Many starts of H2* fell apart as they relaxed on the learned potential PET-MAD, so the simulation lets it split and rejoin with no saddle, beside any path that has one. DFT didn't test that.", "reaction_energy_eV": {"rev-vdW-DF2": 0.82, "r²SCAN+rVV10": 0.85, "optB88-vdW": 0.79, "RPBE": 0.76}}, {"step": "H2* → H2(g)", "times": "3/2", "rev-vdW-DF2": [0.26, 0.26, 11.8, 12.2, 12.4], "r²SCAN+rVV10": [0.35, 0.35, 10.9, 11.4, 11.7], "optB88-vdW": [0.2, 0.2, 12.5, 12.7, 12.9], "RPBE": [0.0, 0.0, 13.0, 13.1, 13.1], "log10_prefactor": 14.4}, {"step": "Ni* → Ni(s)", "values": "as above"}]}, "by_thermodynamics": {"about": "Each reactant's most favourable overall reaction by itself or with the film, whatever its rate, among the calculated solids and this network's gases, by rev-vdW-DF2's free energy at 300 °C.", "NiCp(NO)": {"reaction": "NiCp(NO)(g) → Ni(s) + 13/4 C(s) + 1/2 CO2(g) + 1/2 N2(g) + 5/4 CH4(g)", "electronic energy, and free energy at 200, 300 and 400 °C with each gas at 1 bar, in eV": {"rev-vdW-DF2": [-4.15, -4.89, -5.03, -5.16], "r²SCAN+rVV10": [-4.46, -5.2, -5.34, -5.47], "optB88-vdW": [-4.29, -5.02, -5.16, -5.29], "RPBE": [-3.62, -4.35, -4.49, -4.63]}, "agreement": "The functionals agree on the sign at 300 °C, where they differ by up to 0.85 eV, or 17% of its mean size."}, "CH3CH(CH3)OH": {"reaction": "CH3CH(CH3)OH(g) → 1/2 C(s) + 1/2 CO2(g) + 2 CH4(g)", "electronic energy, and free energy at 200, 300 and 400 °C with each gas at 1 bar, in eV": {"rev-vdW-DF2": [-0.65, -1.7, -1.89, -2.07], "r²SCAN+rVV10": [-0.63, -1.68, -1.87, -2.05], "optB88-vdW": [-0.7, -1.75, -1.94, -2.12], "RPBE": [-0.94, -1.99, -2.18, -2.36]}, "agreement": "The functionals agree on the sign at 300 °C, where they differ by up to 0.31 eV, or 16% of its mean size."}}, "decomposition_in_the_gas": {"method": "Single points in Gaussian bases in our DFT code, on PBE0-D3(BJ) structures, for the single steps that a search with the learned potential OrbMol-v2 found likeliest. Saddles have transition-state theory's rates, and bonds that break without one a ceiling, from rejoining at every collision. The rates are for 10 Pa of the vapour in 100 Pa of N2, and are forward ones alone, so less is lost where the products rejoin. Surfaces, chains and routes of several steps aren't counted, and can be far faster. Against 5 measured rates of silanes' and aluminium alkyls' eliminations at high pressure, the rates were off by a mean factor of 18.1 in ωB97M-V, 19.8 in PBE0-D3(BJ) and 86.0 in r²SCAN-D4. As free-energy barriers, in ωB97M-V, 8 differences between them of over 0.2 eV (0.68 on average) were 29% off, and 100% had the right sign. So ωB97M-V missed our pass mark (tenfold, with differences under 50% off and 85% right in sign). No transition metal's rate was checked, nor the slowing at low pressure. These rates aren't in the simulation.", "NiCp(NO)": {"fastest_at_400_°C": "NiCp(NO) → NiCp + NO", "doubts": ["Some of these results are doubtful; see the notes after them."], "log10 of a ceiling on the calculated channels' forward rate per second at 200, 300 and 400 °C": {"ωB97M-V": [-5.5, -1.3, 1.3], "PBE0-D3(BJ)": [-10.2, -5.0, -1.4], "r²SCAN-D4": [-22.2, -14.8, -9.7], "ωB97M(2)": [-17.9, -11.3, -6.7], "CCSD(T)": [-17.3, -10.8, -6.3]}, "notes_on_the_results": {"doubts": ["ωB97M-V's energy of NiCp(NO) → NiCp + NO is 108 kJ/mol below CCSD(T)'s 351 (both electronic), so the main value is unsure."]}}, "CH3CH(CH3)OH": {"fastest_at_400_°C": "CH3CH(CH3)OH → CH3CHCH2 + H2O", "log10 of the calculated channels' forward rate per second at 200, 300 and 400 °C": {"ωB97M-V": [-16.1, -10.9, -7.3], "PBE0-D3(BJ)": [-15.7, -10.5, -6.9], "r²SCAN-D4": [-14.0, -9.2, -5.6], "ωB97M(2)": [-16.6, -11.3, -7.6], "CCSD(T)": [-16.9, -11.6, -7.8]}}}}, "simulated_growth": {"about": "Simulated every 25 °C. Growth is the metal's atoms a nm² in the last cycle, and counts from 0.15. It's unlimited, as in chemical vapour deposition, if it's over 30 or if a dose of the precursor by itself still deposits over a quarter as much after 200 to 1,900 s of it, on the shared steps, which lack any traps or routes that this cycle's add. That deposit may then still be changing, by tenfold or more. What one reactant deposits otherwise is named at about that share, and etching is a net loss of the metal. Such rates assume an endless supply of gas. Self-limited growth needn't be saturated, since the cycle may clear the residues that stop a reactant by itself. A window is where growth is self-limited, the metal's share of the deposit is within 9 at.% of the film's, the precursor doesn't go on depositing with its residues, and no foreign solid is named. One is named only if it's favoured at the end of every dose (in unlimited growth, of the precursor's), among the elements and the incomplete set of compounds, nearly all binary, that were calculated. The face also has to hold over one atom a nm² of each of its foreign elements, even if only in whole ligands, so a solid may be favoured within a window too. Of several, the one that gains most for each of its atoms is named, though another may be more stable. All four functionals put every checked deposition from a halide, a carbonyl or RuO4 too far uphill, by about half of its enthalpy's mean size, so a lack of growth, or etching, may be false even where they agree.", "doubt": "With no Hubbard U, rev-vdW-DF2 forms NiO from its elements with a static energy of -1.50 eV, 40% less in size than r²SCAN+rVV10's -2.51, so it may miss an oxide. The precursor's carbon has no sink in the model's main runs, so any that stays shuts the face, and limits the growth by assumption. A lack of deposition by the precursor alone, or a window's upper end, is therefore no sign that it's stable. In the other limit, if its carbon can also become graphite with no barrier, which may be too easy, the precursor alone first goes on depositing at 300 °C in rev-vdW-DF2. Only bare C atoms and chains become graphite, so any other fragments can jam the face, and delay that by over 100 K.", "rev-vdW-DF2": {"outcomes": {"50 to 500 °C": "no growth of Ni, with solid C favoured", "525 to 650 °C": "self-limited growth, with solid C favoured; the precursor by itself deposits more if its residues can form Ni3C (which is unstable to its elements at 300 °C, and so stands for an impure film)"}, "°C": [100, 150, 200, 250, 300, 350, 400], "Ni in a cycle": [0, 0.0075, 0, 0, 0, 0.0052, 0.0058], "Ni from the precursor alone, with no sink for its carbon": [0, 0, 0, 0, 0, 0, 0.005], "Ni from the precursor alone, if its residues can form solids, and its carbon graphite, with no barrier": [0, 0, 0, 0.007, 2.0, 4.2, 8.6], "C left in broken ligands by its first dose": [7.3, 8.4, 10, 12, 14, 17, 17], "at_400_°C_where_the_cycles_give_no_growth": {"left_on_each_nm2": {"CCHCCHC*": 1.5, "CCHC*": 1.2, "CCHCHC*": 1.1, "CHCCHC*": 0.34}, "most_limiting_step": "CHC* + H* → C2H2*, in the dose and purge of CH3CH(CH3)OH. Its barrier on the bare face is 0.82 eV. Made ten times faster both ways, it raises the growth a few cycles later from 0.0054 to 0.019, the most of 21 tried that pile up no residue. Over the last 20 of 200 more cycles the mean growth is 0.019 with that haste, and 0.0028 without."}}, "r²SCAN+rVV10": {"outcomes": {"50 to 475 °C": "no growth of Ni, with solid C favoured", "500 to 650 °C": "self-limited growth, with solid C favoured; the precursor by itself deposits more if its residues can form Ni3C (which is unstable to its elements at 300 °C, and so stands for an impure film)"}, "°C": [100, 150, 200, 250, 300, 350, 400], "Ni in a cycle": [0, 0, 0, 0, 0, 0, 0.021], "Ni from the precursor alone, with no sink for its carbon": [0, 0, 0.0073, 0, 0, 0, 0.0079], "Ni from the precursor alone, if its residues can form solids, and its carbon graphite, with no barrier": [0, 0, 0.0084, 0, 4.9, 4.8, 15], "C left in broken ligands by its first dose": [7.8, 7.5, 8.3, 11, 18, 18, 18], "at_400_°C_where_the_cycles_give_no_growth": {"left_on_each_nm2": {"CCHCCHC*": 1.9, "CCHCHC*": 1.5, "O*": 0.69, "CHCCHC*": 0.41}, "most_limiting_step": "C2H2* → C2H2(g), in the dose and purge of NiCp(NO). Its barrier on the bare face is 2.99 eV. Made ten times faster both ways, it raises the growth a few cycles later from 0.02 to 0.041, the most of 19 tried that pile up no residue. Over the last 20 of 200 more cycles the mean growth is 0.037 with that haste, and 0.011 without."}}, "optB88-vdW": {"outcomes": {"50 to 475 °C": "no growth of Ni, with solid C favoured", "500 °C": "self-limited growth, with solid C favoured", "525 to 650 °C": "self-limited growth, with solid C favoured; the precursor by itself deposits more if its residues can form Ni3C (which is unstable to its elements at 300 °C, and so stands for an impure film)"}, "°C": [100, 150, 200, 250, 300, 350, 400], "Ni in a cycle": [0, 0.0076, 0, 0, 0, 0, 0], "Ni from the precursor alone, with no sink for its carbon": [0, 0, 0, 0, 0, 0, 0], "Ni from the precursor alone, if its residues can form solids, and its carbon graphite, with no barrier": [0, 0, 0, 0, 0.023, 4.1, 7.9], "still_changing_in_the_last_cycle": "475 °C", "C left in broken ligands by its first dose": [7.5, 9.2, 11, 12, 16, 18, 18], "at_400_°C_where_the_cycles_give_no_growth": {"left_on_each_nm2": {"CCHCCHC*": 1.7, "CCHCHC*": 1.3, "CCHC*": 1.0, "CHCCHC*": 0.14}, "most_limiting_step": "CHC* + H* → C2H2*, in the dose and purge of CH3CH(CH3)OH. Its barrier on the bare face is 0.83 eV. Made ten times faster both ways, it raises the growth a few cycles later from 0.0043 to 0.039, the most of 16 tried that pile up no residue. Over the last 20 of 200 more cycles the mean growth is 0.092 with that haste, and 0.0023 without."}}, "RPBE": {"outcomes": {"50 to 375 °C": "no growth of Ni, with solid C favoured", "400 to 650 °C": "no growth of Ni, with solid C favoured; the precursor by itself deposits more if its residues can form Ni3C (which is unstable to its elements at 300 °C, and so stands for an impure film)"}, "°C": [100, 150, 200, 250, 300, 350, 400], "Ni in a cycle": [0, 0, 0, 0, 0, 0.023, 0.0098], "Ni from the precursor alone, with no sink for its carbon": [0.0054, 0, 0, 0, 0, 0.018, 0.01], "the same if its residues can form solids": [0.0054, 0, 0, 0.013, 0, 0.028, 0.25], "Ni from the precursor alone, if its residues can form solids, and its carbon graphite, with no barrier": [0.0054, 0, 0.021, 0.036, 0.24, 1.7, 7.5], "still_changing_in_the_last_cycle": "225 and 375 to 400 °C", "earlier_cycles_that_did_grow_where_the_last_doesn't,_if_ten_or_more": {"400 °C": 18}, "C left in broken ligands by its first dose": [0.032, 0.86, 4.3, 4.9, 6.8, 9.4, 8.8], "at_400_°C_where_the_cycles_give_no_growth": {"left_on_each_nm2": {"C2*": 4.5, "CCHC*": 0.17, "C*": 0.13}, "most_limiting_step": "None was confirmed. Making NO* → NO(g) ten times faster both ways raises the growth a few cycles later from 0.0095 to 0.03, the most of 14 tried that pile up no residue, but that gain fades. Over the last 20 of 200 more cycles the mean growth is 1.6e-05 with that haste, and 0.0012 without. No other step was followed so long."}}, "rev-vdW-DF2, if every adsorbate crowds every other": {"50 to 525 °C": "no growth of Ni, with solid C favoured", "550 to 600 °C": "no growth of Ni, with solid C favoured; the precursor by itself deposits more if its residues can form Ni3C (which is unstable to its elements at 300 °C, and so stands for an impure film)", "625 to 650 °C": "self-limited growth, with solid C favoured; the precursor by itself deposits more if its residues can form Ni3C (which is unstable to its elements at 300 °C, and so stands for an impure film)"}}, "one_simulated_cycle": {"about": "Cycle 87 of rev-vdW-DF2's simulation at 525 °C, on each nm². Only the largest amounts are given.", "doses": [{"dose": "NiCp(NO)", "gases_given_off_less_taken_up": {"C2H2(g)": 0.35, "NiCp(NO)(g)": -0.29, "NO(g)": 0.22, "CO(g)": 0.068, "HCN(g)": 0.068, "H2(g)": 0.021}, "left_after_its_purge": {"CCHC*": 2.2, "CCHCCHC*": 1.3, "C2*": 0.53, "CCHCHC*": 0.42, "CHCCHC*": 0.2, "C*": 0.066}}, {"dose": "CH3CH(CH3)OH", "gases_given_off_less_taken_up": {"C2H2(g)": 0.29, "H2(g)": 0.015}, "left_after_its_purge": {"CCHC*": 2.4, "CCHCCHC*": 1.1, "C2*": 0.87, "CCHCHC*": 0.29, "CHCCHC*": 0.14, "C*": 0.086}}]}, "simulated_window_up_to_400_°C": {"rev-vdW-DF2": "none", "r²SCAN+rVV10": "none", "optB88-vdW": "none", "RPBE": "none", "agreement": "No functional has one.", "rev-vdW-DF2, if every adsorbate crowds every other": "none"}}